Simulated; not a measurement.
{"formula": "Sr2RhAg", "space_group": "Amm2", "property": "electric field gradients and quadrupole couplings", "method": {"name": "r²SCAN", "program": "dft", "known_error": "In our tests on 74 crystals, 83 quadrupole couplings of various elements lay typically 10% from the measured ones, and within 25% four times in five, though small ones can be far off."}, "notes": ["The gradients are for atoms at rest. Vzz is the tensor's principal value of largest size. A coupling is the size of eQVzz/h, for the isotope's tabulated quadrupole moment Q (Stone, IAEA, INDC(NDS)-0833, 2021). A site's number counts its element's sites in the structure's order."], "caution": "Some of these results are doubtful; see the notes after them.", "values": {"sites": {"Sr1": {"Vzz_1e21_V_per_m2": 3.07, "asymmetry": 0.16, "Vzz_axis": "along a", "isotope": "87Sr", "quadrupole_coupling_size_MHz": 22.7, "highest_NQR_line_MHz": 3.77}, "Sr2": {"Vzz_1e21_V_per_m2": -3.13, "asymmetry": 0.52, "Vzz_axis": "along b", "isotope": "87Sr", "quadrupole_coupling_size_MHz": 23.1, "highest_NQR_line_MHz": 3.76}, "Rh": {"Vzz_1e21_V_per_m2": 2.21, "asymmetry": 0.4}, "Ag": {"Vzz_1e21_V_per_m2": 9.68, "asymmetry": 0.89}}}, "structure": {"cell": {"a": 4.532, "b": 4.382, "c": 11.329}, "sites": [["Sr", "2a", 0, 0, 0], ["Sr", "2b", 0.5, 0, 0.2802], ["Rh", "2a", 0, 0, 0.7073], ["Ag", "2b", 0.5, 0, 0.5762]], "relaxed_in": "r²SCAN", "starting_structure": "a calculated one from the Alexandria database"}, "ground_state": {"method": "r²SCAN", "program": "dft", "energy_above_hull_meV_per_atom": 48, "magnetic_order": "none"}, "notes_on_the_results": {"notes": ["At Rh and Ag, a coarser mesh of k-points may change the gradient by up to a quarter, or by 0.04 × 10²¹ V/m² where it is small.", "Where the asymmetry is near 1, Vzz's sign and axis say little."]}, "run_times": {"this_property": ["r²SCAN single point with electric field gradients, 2 runs (4 atoms): 30 s (3,600 k-points) and 70 s (9,000 k-points) on 16 vCPUs (Intel Xeon)."]}}